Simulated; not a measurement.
{"formula": "La2NiMnO6", "space_group": "R-3", "property": "magnetic ground state among collinear orders", "method": {"name": "r²SCAN+U (U = 2.4 eV on Ni and 1.7 eV on Mn)", "program": "dft", "known_error": "On oxides and halides with a U in our tests, it told rightly whether a magnet has a net moment or is an antiferromagnet in 158 of 184, missed measured ordered moments by 0.3 μB on average, and gave an order to 10 of 11 that really have none."}, "notes": ["The moments are spins alone, and a site's is that within a sphere whose radius is about 0.4 of its atom's shortest bond.", "In our tests on oxides, the gap in r²SCAN with a U missed measured ones by 0.5 eV on average, and was about as often too wide as too narrow."], "caution": "Some of these results are doubtful; see the notes after them.", "structure": {"cell": {"a": 5.521, "c": 13.228}, "sites": [["La", "6c", 0, 0, 0.2501], ["Ni", "3a", 0, 0, 0], ["Mn", "3b", 0, 0, 0.5], ["O", "18f", 0.0127, 0.4462, 0.2483]], "relaxed_in": "r²SCAN+U (U = 2.4 eV on Ni and 1.7 eV on Mn)", "starting_structure": "a calculated one from the Open Quantum Materials Database"}, "values": {"magnetic_order": "ferromagnetic", "kind_of_order_is_decided_in_this_method": true, "net_moment_μB_per_formula_unit": 5.0, "magnetisation_T": 0.5, "site_moments_μB": {"Ni": 1.64, "Mn": 2.73}, "list_of_orders": [{"order": "parallel spins", "energy_meV_per_magnetic_atom": 0}, {"order": "spins opposed in 1/6 of the Mn–Ni pairs at 3.88 Å and 1/3 of the Ni–Ni pairs at 5.44 Å", "energy_meV_per_magnetic_atom": 14.8}, {"order": "spins opposed in 1/3 of the Mn–Ni pairs at 3.88 Å and 2/3 of the Ni–Ni pairs at 5.44 Å", "energy_meV_per_magnetic_atom": 35}, {"order": "Mn opposed to Ni (spins opposed in all of the Mn–Ni pairs at 3.88 Å and none of the Ni–Ni pairs at 5.44 Å)", "energy_meV_per_magnetic_atom": 107}]}, "measured": ["Measured on La2MnNiO6 (P21/c): net moment 0.495 μB/atom (roughly, at 5 K, from the saturation magnetisation, on a polycrystal).", "Measured on La2NiMnO6 (double perovskite): ordered moment 1.9 μB (ceramic, for Ni, neutron diffraction).", "Measured on La2NiMnO6 (double perovskite): ordered moment 3 μB (ceramic, for Mn, neutron diffraction).", "Measured on La2NiMnO6 (P21/c): saturation moment per atom 0.424 μB (polycrystal, magnetisation at 5 K and 5 T).", "Measured on La2NiMnO6 (double perovskite, P21/c): saturation moment per atom 0.496 μB (ceramic, low temperature).", "Measured on La2NiMnO6 (B-site ordered monoclinic double perovskite, P21/c): saturation moment per atom 0.425 μB (ceramic, 10 K, SQUID-VSM magnetometry)."], "ground_state": {"method": "r²SCAN+U", "program": "dft", "energy_above_hull_meV_per_atom": 0}, "notes_on_the_results": {"notes": ["By their coarse meshes of k-points, the list's energies can be several meV off.", "The pairs that O bridges at over 140° are Mn–O–Ni at 3.88 Å (161°).", "This is the lowest state found from nine collinear starts. The list's distances and energies, per Ni or Mn atom, are from rougher runs with fewer k-points, on the structure relaxed from parallel spins. With the two compared states relaxed and with the full k-points, the best other state of short period lies 25 meV per Ni or Mn atom higher. An order that turns over less often, as with two layers up and two down, lies closer to parallel spins, at +11.1 meV per Ni or Mn atom with the full k-points, but isn't counted as the best other state. The list leaves out further states, from +45 up."]}}